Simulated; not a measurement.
{"material": "amorphous SiO₂/largely crystalline HfO₂ with an oxide layer of 50% Mg and 50% W, at 3.6×10¹⁴ cations/cm²", "family": "thinner and thicker dipole layers between amorphous silica and largely crystalline hafnia", "design": {"dopant": "Mg", "codopant": "W", "share": 50, "cations": 4}, "added_cations_1e14_per_cm2": {"Mg": 1.81, "W": 1.81}, "method": "Learned potentials made this structure. NEP89 quenched the two films, and PET-MAD relaxed them, and then, with every mass set to 25 u, melted the middle of the stack at 5000 K, held it at 3200 K for 4.5 ps, cooled it to 1400 K in 9 ps and then to 100 K, and relaxed it. r²SCAN at 500 eV (PAW, Γ point, dipole correction) then relaxed it for up to 12 steps, towards 0.12 eV/Å. Atoms tagged 0 stayed where the potentials put them, and those tagged 2 moved as one body. The undoped stacks' and crystalline oxides' values were calculated beforehand in the DFT code, with the same PAW files. A threshold shift is the vacuum step of a blank, which is the same stack with a layer of HfO₂, less this stack's. The blank's layer has as many cations as this one. What HSE06 adds to the blank is taken from a blank with eight. No cell was tested for whether bonds still join the silica to the hafnia.", "check_against_measurements": "At this dose the method failed its check. With La, Al and Y, mean shifts from the blank were 0.165 V off, where predicting no shift gives 0.166, though the three came out in the measured order. From the stack with no layer, which wasn't the check's zero, they were 0.05 V off. The measured values were interpolated or scaled from other doses, and the other elements and quantities are unchecked at this one. Measured with Mg alone, in other stacks: −0.2 V (Ritzenthaler et al., ICICDT 2015) and −0.5 V (Sato et al., VLSI Symposium 2008), both at unknown doses. No measured shift was compared for W.", "limits": "There is no silicon channel, gate metal or fixed charge, and the layer was put at the interface by hand. The potentials have no explicit long-range electrostatics. PET-MAD's energies favour large dipoles more than r²SCAN's do, so it probably exaggerates differences between layers. The slab's free faces can set its gap. The melt's height is fixed by an assumed volume for each oxide, which the added thickness mostly repeats.", "note": "This is one small glass. Its step scatters from glass to glass by 0.6 to 1.2 V, depending on the layer, so only the mean of many is a prediction. A state's shares are as the DFT code divides it among the atoms, and another division would give other shares.", "zero_of_the_shifts": "The blank only adds HfO₂ to HfO₂, which should shift nothing, yet its vacuum step lies 0.21 ± 0.05 V from that of the stack with no layer, for an unknown cause. So the zero of these shifts is unsure by about that much, and those from the blank were mostly more negative than the measured ones.", "threshold_shift_of_all_cells_V": {"mean": -0.209, "standard_error": 0.069, "cells": 128, "mean_from_the_stack_with_no_layer": 0.004}, "r2SCAN": {"vacuum_step_hafnia_less_silica_eV": -2.92, "slab_gap_eV": 2.413, "highest_filled_state_shares": {"Si": 0.04, "O": 0.94, "Hf": 0.0, "Mg": 0.02, "W": 0.0}, "lowest_empty_state_shares": {"Si": 0.0, "O": 0.39, "Hf": 0.11, "Mg": 0.0, "W": 0.5}, "threshold_shift_V": 1.908, "largest_force_left_eV_per_angstrom": 0.659, "dopants": {"Mg": {"effective_coordination_number": 3.37, "oxygen_bond_angstrom": 1.99, "share_of_its_oxygens_on_Si": 0.43, "share_of_its_oxygens_on_Hf": 0.57}, "W": {"effective_coordination_number": 3.96, "oxygen_bond_angstrom": 1.794, "share_of_its_oxygens_on_Si": 0.11, "share_of_its_oxygens_on_Hf": 0.67}}, "Si_O_Si_bridges": 46, "oxygens_on_one_Si": 4, "O_O_bonds": 0}, "structure_from_the_learned_potentials": {"cell_angstrom": [10.5, 10.5, 28.0], "elements": "Si O Si Si Si O O O O Si O O Si O O O O O Si O O Si O O Si Si O Si O Si O O O O Si O O Si O Si O O O Si Si O Si Si Si O Si O O O Si O O O O O O O O Si O O O O O Si O O Hf O Hf O O O O O O Hf O O O Hf Hf O Hf O O Hf Hf Hf O O Hf O Hf O O Hf Hf Hf O Hf O O O Hf O O Hf Hf Hf O O O O O O Hf O O Hf O O O O O O O O O O Hf O O Hf Hf O O O O O Mg O O O W O O Mg O O W", "tags": "000010011100010000011100110110011101101110000110110000111001101111001000221212122212212122222111211121122122221122122121122111222221111112111111111111111111", "positions_angstrom": [[8.664, 9.329, 6.252], [10.185, 8.838, 6.191], [7.684, 6.596, 6.105], [7.259, 2.282, 8.531], [7.875, 8.722, 11.636], [2.057, 10.131, 6.173], [5.978, 1.662, 7.737], [2.606, 5.392, 11.121], [4.316, 7.193, 11.95], [2.799, 2.378, 9.113], [9.453, 3.037, 5.258], [3.985, 9.291, 7.648], [4.941, 5.082, 6.278], [9.855, 10.208, 9.348], [10.035, 4.465, 7.507], [1.264, 8.725, 8.237], [8.048, 9.364, 7.772], [1.68, 3.224, 8.304], [7.469, 8.053, 8.572], [3.846, 9.467, 12.868], [3.568, 7.28, 9.444], [2.471, 9.831, 13.67], [6.226, 5.941, 5.762], [8.746, 0.332, 5.642], [5.274, 4.335, 9.17], [3.861, 6.279, 10.707], [8.416, 2.32, 7.416], [9.093, 0.644, 10.444], [4.188, 3.159, 9.28], [5.539, 1.998, 6.192], [4.389, 0.881, 5.921], [0.406, 6.15, 12.36], [0.234, 7.957, 10.469], [7.92, 1.523, 9.78], [3.386, 0.126, 6.963], [2.336, 2.045, 10.623], [0.415, 4.855, 9.96], [2.026, 5.938, 6.126], [8.312, 10.265, 11.538], [4.847, 8.721, 11.874], [6.765, 3.721, 9.082], [6.88, 1.986, 5.269], [7.811, 8.13, 5.504], [4.512, 8.522, 8.95], [0.859, 4.606, 8.421], [10.305, 1.426, 11.179], [1.367, 0.975, 11.345], [1.22, 8.806, 6.615], [1.076, 4.921, 11.463], [5.136, 5.317, 10.426], [9.922, 4.499, 5.878], [8.8, 5.603, 5.483], [1.813, 5.718, 7.727], [5.887, 7.891, 8.431], [0.11, 7.716, 12.058], [0.97, 3.674, 12.41], [6.411, 8.695, 12.333], [4.932, 5.23, 7.882], [3.539, 5.602, 5.66], [1.671, 10.114, 10.479], [1.712, 0.566, 12.872], [0.9, 5.006, 5.362], [4.784, 9.344, 10.349], [0.641, 9.25, 9.599], [7.831, 8.074, 10.138], [9.049, 7.97, 12.478], [4.967, 3.49, 5.968], [1.839, 7.519, 5.873], [1.291, 8.432, 12.937], [8.409, 1.913, 5.845], [7.998, 6.759, 7.72], [3.024, 1.074, 8.206], [6.242, 5.367, 21.216], [7.354, 3.617, 20.925], [4.669, 0.14, 18.596], [10.075, 0.115, 20.728], [1.744, 5.331, 15.176], [7.684, 1.868, 22.739], [8.694, 5.39, 19.009], [4.876, 1.865, 22.691], [10.074, 3.61, 20.724], [3.578, 0.114, 22.314], [5.969, 8.867, 19.078], [2.106, 0.114, 20.922], [7.355, 0.119, 20.926], [2.115, 8.885, 17.261], [0.99, 1.864, 21.205], [8.447, 7.093, 17.103], [0.992, 8.864, 21.207], [2.434, 8.866, 22.737], [2.433, 1.867, 22.731], [8.83, 3.615, 22.312], [0.992, 5.363, 21.206], [9.835, 3.638, 18.581], [5.997, 1.909, 18.98], [5.924, 2.073, 15.144], [6.243, 8.869, 21.214], [5.936, 5.397, 19.126], [9.875, 7.141, 18.609], [5.982, 7.145, 17.138], [4.826, 0.117, 20.732], [4.541, 7.088, 18.554], [1.851, 5.55, 17.162], [8.829, 0.117, 22.314], [7.686, 5.366, 22.742], [1.906, 1.792, 17.433], [10.128, 1.866, 22.684], [4.876, 5.366, 22.69], [2.104, 7.114, 20.924], [6.24, 1.868, 21.215], [6.197, 0.104, 17.16], [0.663, 1.772, 19.079], [3.578, 7.114, 22.316], [3.576, 3.614, 22.315], [9.807, 0.025, 18.657], [10.073, 7.114, 20.724], [4.876, 8.864, 22.687], [3.194, 7.174, 16.971], [2.433, 5.364, 22.736], [8.834, 10.046, 16.748], [3.412, 1.957, 18.867], [8.832, 7.115, 22.315], [7.686, 8.871, 22.741], [8.723, 1.759, 18.39], [4.63, 3.569, 18.651], [3.5, 8.856, 18.801], [4.825, 7.115, 20.731], [10.128, 5.363, 22.681], [4.825, 3.615, 20.732], [2.105, 3.616, 20.919], [10.128, 8.86, 22.683], [9.891, 10.216, 14.121], [0.743, 8.89, 19.001], [3.202, 0.168, 17.156], [2.177, 8.997, 15.093], [7.263, 8.807, 17.489], [0.692, 5.493, 19.005], [7.354, 7.118, 20.931], [7.154, 2.102, 17.021], [7.283, 5.442, 17.582], [0.653, 0.108, 17.052], [8.63, 8.868, 18.988], [5.969, 3.794, 17.136], [0.936, 3.647, 17.332], [0.836, 1.903, 15.356], [1.503, 3.603, 14.21], [3.6, 3.272, 13.753], [3.453, 5.198, 18.451], [3.449, 0.599, 14.583], [9.896, 0.684, 15.506], [8.479, 1.76, 15.414], [3.447, 2.922, 16.484], [1.621, 7.128, 14.426], [0.68, 7.238, 17.004], [8.464, 3.852, 17.043], [4.166, 2.167, 14.966]]}, "structure_after_r2SCAN": {"cell_angstrom": [10.5, 10.5, 28.0], "elements": "Si O Si Si Si O O O O Si O O Si O O O O O Si O O Si O O Si Si O Si O Si O O O O Si O O Si O Si O O O Si Si O Si Si Si O Si O O O Si O O O O O O O O Si O O O O O Si O O Hf O Hf O O O O O O Hf O O O Hf Hf O Hf O O Hf Hf Hf O O Hf O Hf O O Hf Hf Hf O Hf O O O Hf O O Hf Hf Hf O O O O O O Hf O O Hf O O O O O O O O O O Hf O O Hf Hf O O O O O Mg O O O W O O Mg O O W", "tags": "000010011100010000011100110110011101101110000110110000111001101111001000221212122212212122222111211121122122221122122121122111222221111112111111111111111111", "positions_angstrom": [[8.664, 9.329, 6.252], [10.185, 8.838, 6.191], [7.684, 6.596, 6.105], [7.259, 2.282, 8.531], [7.852, 8.74, 11.612], [2.057, 10.131, 6.173], [5.978, 1.662, 7.737], [2.536, 5.57, 11.126], [4.295, 7.329, 11.962], [2.822, 2.399, 9.075], [9.453, 3.037, 5.258], [3.985, 9.291, 7.648], [4.941, 5.082, 6.278], [9.915, 10.265, 9.332], [10.035, 4.465, 7.507], [1.264, 8.725, 8.237], [8.048, 9.364, 7.772], [1.68, 3.224, 8.304], [7.469, 8.053, 8.572], [4.022, 9.701, 12.902], [3.556, 7.314, 9.451], [3.032, 10.617, 13.763], [6.226, 5.941, 5.762], [8.746, 0.332, 5.642], [5.277, 4.364, 9.185], [3.854, 6.36, 10.739], [8.416, 2.32, 7.416], [9.143, 0.67, 10.441], [4.203, 3.178, 9.272], [5.539, 1.998, 6.192], [4.389, 0.881, 5.921], [0.164, 6.055, 12.266], [0.151, 8.004, 10.52], [7.939, 1.526, 9.788], [3.386, 0.126, 6.963], [2.356, 2.086, 10.575], [0.401, 4.791, 9.952], [2.026, 5.938, 6.126], [8.408, 10.247, 11.538], [4.869, 8.835, 11.847], [6.764, 3.726, 9.095], [6.88, 1.986, 5.269], [7.811, 8.13, 5.504], [4.512, 8.522, 8.95], [0.859, 4.606, 8.421], [10.346, 1.447, 11.221], [1.42, 1.029, 11.332], [1.22, 8.806, 6.615], [1.047, 4.951, 11.438], [5.096, 5.35, 10.45], [9.922, 4.499, 5.878], [8.8, 5.603, 5.483], [1.813, 5.718, 7.727], [5.887, 7.891, 8.431], [-0.07, 7.642, 12.102], [1.178, 3.76, 12.482], [6.406, 8.804, 12.331], [4.932, 5.23, 7.882], [3.539, 5.602, 5.66], [1.68, 10.109, 10.557], [1.981, 0.873, 12.855], [0.9, 5.006, 5.362], [4.779, 9.404, 10.318], [0.656, 9.25, 9.632], [7.801, 8.088, 10.13], [8.848, 7.851, 12.502], [4.967, 3.49, 5.968], [1.839, 7.519, 5.873], [0.865, 8.468, 13.075], [8.409, 1.913, 5.845], [7.998, 6.759, 7.72], [3.024, 1.074, 8.206], [6.589, 6.324, 21.148], [7.7, 4.574, 20.858], [5.022, 1.098, 18.511], [10.422, 1.071, 20.66], [2.047, 6.157, 15.191], [8.031, 2.824, 22.672], [9.05, 6.344, 18.92], [5.222, 2.821, 22.624], [10.421, 4.566, 20.656], [3.924, 1.071, 22.247], [6.325, 9.832, 19.005], [2.452, 1.07, 20.855], [7.702, 1.076, 20.858], [2.467, 9.817, 17.243], [1.337, 2.821, 21.137], [8.799, 8.062, 17.031], [1.339, 9.821, 21.14], [2.78, 9.822, 22.67], [2.78, 2.824, 22.663], [9.176, 4.571, 22.245], [1.339, 6.32, 21.138], [10.178, 4.571, 18.512], [6.363, 2.851, 18.944], [6.274, 3.12, 15.045], [6.59, 9.825, 21.146], [6.308, 6.356, 19.057], [10.219, 8.09, 18.526], [6.322, 8.102, 17.08], [5.173, 1.074, 20.664], [4.906, 8.03, 18.493], [2.217, 6.44, 17.135], [9.176, 1.073, 22.247], [8.033, 6.322, 22.674], [2.251, 2.702, 17.326], [10.474, 2.822, 22.616], [5.223, 6.322, 22.622], [2.451, 8.071, 20.856], [6.586, 2.824, 21.147], [6.54, 1.084, 17.077], [1.021, 2.687, 19.012], [3.925, 8.07, 22.248], [3.922, 4.571, 22.247], [10.149, 0.976, 18.598], [10.419, 8.07, 20.656], [5.223, 9.821, 22.62], [3.522, 8.1, 16.977], [2.78, 6.321, 22.668], [9.169, 11.008, 16.691], [3.784, 2.903, 18.74], [9.179, 8.071, 22.248], [8.033, 9.827, 22.673], [9.076, 2.713, 18.313], [5.021, 4.498, 18.592], [3.864, 9.814, 18.758], [5.172, 8.071, 20.663], [10.474, 6.319, 22.613], [5.172, 4.571, 20.664], [2.452, 4.573, 20.851], [10.475, 9.816, 22.616], [10.135, 11.104, 14.058], [1.092, 9.807, 18.932], [3.552, 1.07, 17.053], [2.452, 9.84, 15.072], [7.603, 9.762, 17.407], [1.05, 6.452, 18.937], [7.701, 8.075, 20.863], [7.528, 3.067, 16.908], [7.645, 6.401, 17.49], [0.988, 1.014, 17.0], [8.977, 9.816, 18.917], [6.339, 4.731, 17.081], [1.287, 4.552, 17.301], [1.238, 2.75, 15.314], [1.743, 4.459, 14.154], [3.935, 4.108, 13.596], [3.834, 6.1, 18.383], [4.032, 1.315, 14.37], [10.233, 1.583, 15.421], [8.85, 2.708, 15.334], [3.802, 3.742, 16.288], [1.496, 8.04, 14.731], [1.015, 8.151, 16.869], [8.833, 4.805, 16.964], [4.53, 3.016, 14.785]]}, "run_times": ["melt and quench of 2 cells with the learned potential PET-MAD, 64 runs (156 atoms): 2,168 to 6,032 s each on 4 vCPUs (AMD EPYC, Intel Xeon).", "r²SCAN relaxation, 128 runs (156 atoms): 76 to 901 s each on 16 vCPUs (AMD EPYC, Intel Xeon).", "HSE06 single point, 4 runs (156 atoms): 387 to 695 s each on 16 vCPUs (AMD EPYC)."]}